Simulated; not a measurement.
{"series": "A molecule breaks one of a surface atom's bonds (the etchant: HF; the proton's relay: HF; the atom's end groups: (OH)₂; the atom's bonds to the solid: 2; the kind of bond: one to the solid)", "what_changes": "the surface and its site", "about": "These values are gathered from the members' own records, and the series may have further members that aren't given here. A pair of members is compared in the methods that have both. The methods disagree on it if two put it in opposite orders, each by more than any stated margin, and it's otherwise too close to tell if one is within that margin. Signs are counted likewise. A percentage is null where the mean size is within the margin. Agreement between methods doesn't show that they're right.", "quantities": [{"quantity": "the barrier from the lowest earlier minimum on the surface to the saddle, in eV", "methods_and_checks": ["Plane-wave PAW DFT on slabs in the DFT code, with no zero-point terms. A learned potential proposed the structures, r²SCAN+rVV10 converged them, and any other method is a single point on those. Where 17 saddles from the same search were set against experiments, mostly for small molecules on silicon and metals, r²SCAN+rVV10's energy from the gas was off by 0.38 eV on average (70% of their mean size), and too low in 16. Against seven measured activation energies of eliminations from silanes, halodisilanes and germanes in the gas, r²SCAN+rVV10 with zero-point terms was off by 0.18 eV on average (8%), and missed our mark on the changes between like reactions (0.28 eV off, or about 100% of their mean size). On those molecules ωB97M-V (7%) and CCSD(T) (5%) met our marks. The highest step of one atom's removal didn't predict the measured activation energies of eight whole etches of Si and SiO₂, and missed our mark. Three of those, all by halogens or their atoms, had a stage for which no path to a stable product was found, and the other five were off by 0.8 eV on average (about 80%). RPBE has no dispersion term, so can put a state that dispersion binds, as it does a large adsorbed molecule, far too high. The methods' agreement is therefore also counted without it. A value “on a cluster” is a hybrid's on the slab, corrected to the named method on a cluster that is cut from it, and so isn't independent of that hybrid's."], "members": [{"member": "amorphous SiO₂ with 4.1 OH per nm²; site 2; (*O)₂Si(OH)₂; bond to *O (a back bond)", "note": "Its own record lists a doubt.", "r²SCAN+rVV10": 1.37, "CCSD(T) on a cluster": 1.63, "HSE06-D3(BJ)": 1.47, "rev-vdW-DF2": 1.31, "RPBE": 1.44, "ωB97M-V": 1.49}, {"member": "α-quartz SiO₂(0001) with 9.7 geminal silanols per nm²; site 1; (*O)₂Si(OH)₂; bond to *O (a back bond)", "note": "Its own record lists a doubt. The path's start lies 0.47 eV above the adsorbed complex. No path up to it was converged, so a higher saddle may lie there.", "r²SCAN+rVV10": 1.51, "CCSD(T) on a cluster": 1.62, "HSE06-D3(BJ)": 1.82, "rev-vdW-DF2": 1.68, "RPBE": 2.02, "ωB97M-V": 1.5}], "agreement": {"margin": 0.03, "all methods but CCSD(T) on a cluster and RPBE": {"on_each_member's_sign": {"agree": 2, "disagree": 0}, "on_each_pair's_order": {"agree": 0, "disagree": 0, "too_close_to_tell": 1}}, "all methods": {"on_each_member's_sign": {"agree": 2, "disagree": 0}, "on_each_pair's_order": {"agree": 0, "disagree": 0, "too_close_to_tell": 1}}, "HSE06-D3(BJ) against r²SCAN+rVV10": {"on_each_member's_sign": {"agree": 2, "disagree": 0}, "on_each_pair's_order": {"agree": 1, "disagree": 0}, "mean_difference": 0.205, "mean_absolute_difference_as_percent_of_the_mean_size": 14.2, "mean_absolute_difference_in_changes_between_members_as_percent_of_their_mean_size": 150.0}, "rev-vdW-DF2 against r²SCAN+rVV10": {"on_each_member's_sign": {"agree": 2, "disagree": 0}, "on_each_pair's_order": {"agree": 1, "disagree": 0}, "mean_difference": 0.055, "mean_absolute_difference_as_percent_of_the_mean_size": 8.0, "mean_absolute_difference_in_changes_between_members_as_percent_of_their_mean_size": 164.3}, "ωB97M-V against r²SCAN+rVV10": {"on_each_member's_sign": {"agree": 2, "disagree": 0}, "on_each_pair's_order": {"agree": 0, "disagree": 0, "too_close_to_tell": 1}, "mean_difference": 0.055, "mean_absolute_difference_as_percent_of_the_mean_size": 4.5, "mean_absolute_difference_in_changes_between_members_as_percent_of_their_mean_size": 92.9}, "CCSD(T) on a cluster against r²SCAN+rVV10": {"on_each_member's_sign": {"agree": 2, "disagree": 0}, "on_each_pair's_order": {"agree": 0, "disagree": 0, "too_close_to_tell": 1}, "mean_difference": 0.185, "mean_absolute_difference_as_percent_of_the_mean_size": 12.8, "mean_absolute_difference_in_changes_between_members_as_percent_of_their_mean_size": 107.1}, "RPBE against r²SCAN+rVV10": {"on_each_member's_sign": {"agree": 2, "disagree": 0}, "on_each_pair's_order": {"agree": 1, "disagree": 0}, "mean_difference": 0.29, "mean_absolute_difference_as_percent_of_the_mean_size": 20.1, "mean_absolute_difference_in_changes_between_members_as_percent_of_their_mean_size": 314.3}}}, {"quantity": "the largest rise on the whole way from the reactants to the products, any desorption included, in eV", "methods_and_checks": ["Plane-wave PAW DFT on slabs in the DFT code, with no zero-point terms. A learned potential proposed the structures, r²SCAN+rVV10 converged them, and any other method is a single point on those. Where 17 saddles from the same search were set against experiments, mostly for small molecules on silicon and metals, r²SCAN+rVV10's energy from the gas was off by 0.38 eV on average (70% of their mean size), and too low in 16. Against seven measured activation energies of eliminations from silanes, halodisilanes and germanes in the gas, r²SCAN+rVV10 with zero-point terms was off by 0.18 eV on average (8%), and missed our mark on the changes between like reactions (0.28 eV off, or about 100% of their mean size). On those molecules ωB97M-V (7%) and CCSD(T) (5%) met our marks. The highest step of one atom's removal didn't predict the measured activation energies of eight whole etches of Si and SiO₂, and missed our mark. Three of those, all by halogens or their atoms, had a stage for which no path to a stable product was found, and the other five were off by 0.8 eV on average (about 80%). RPBE has no dispersion term, so can put a state that dispersion binds, as it does a large adsorbed molecule, far too high. The methods' agreement is therefore also counted without it. A value “on a cluster” is a hybrid's on the slab, corrected to the named method on a cluster that is cut from it, and so isn't independent of that hybrid's."], "members": [{"member": "amorphous SiO₂ with 4.1 OH per nm²; site 2; (*O)₂Si(OH)₂; bond to *O (a back bond)", "note": "Its own record lists a doubt.", "r²SCAN+rVV10": 1.37, "CCSD(T) on a cluster": 1.63, "HSE06-D3(BJ)": 1.47, "rev-vdW-DF2": 1.31, "RPBE": 1.44, "ωB97M-V": 1.49}, {"member": "α-quartz SiO₂(0001) with 9.7 geminal silanols per nm²; site 1; (*O)₂Si(OH)₂; bond to *O (a back bond)", "note": "Its own record lists a doubt.", "r²SCAN+rVV10": 1.51, "CCSD(T) on a cluster": 1.62, "HSE06-D3(BJ)": 1.82, "rev-vdW-DF2": 1.68, "RPBE": 2.02, "ωB97M-V": 1.5}], "agreement": {"margin": 0.03, "all methods but CCSD(T) on a cluster and RPBE": {"on_each_member's_sign": {"agree": 2, "disagree": 0}, "on_each_pair's_order": {"agree": 0, "disagree": 0, "too_close_to_tell": 1}}, "all methods": {"on_each_member's_sign": {"agree": 2, "disagree": 0}, "on_each_pair's_order": {"agree": 0, "disagree": 0, "too_close_to_tell": 1}}, "HSE06-D3(BJ) against r²SCAN+rVV10": {"on_each_member's_sign": {"agree": 2, "disagree": 0}, "on_each_pair's_order": {"agree": 1, "disagree": 0}, "mean_difference": 0.205, "mean_absolute_difference_as_percent_of_the_mean_size": 14.2, "mean_absolute_difference_in_changes_between_members_as_percent_of_their_mean_size": 150.0}, "rev-vdW-DF2 against r²SCAN+rVV10": {"on_each_member's_sign": {"agree": 2, "disagree": 0}, "on_each_pair's_order": {"agree": 1, "disagree": 0}, "mean_difference": 0.055, "mean_absolute_difference_as_percent_of_the_mean_size": 8.0, "mean_absolute_difference_in_changes_between_members_as_percent_of_their_mean_size": 164.3}, "ωB97M-V against r²SCAN+rVV10": {"on_each_member's_sign": {"agree": 2, "disagree": 0}, "on_each_pair's_order": {"agree": 0, "disagree": 0, "too_close_to_tell": 1}, "mean_difference": 0.055, "mean_absolute_difference_as_percent_of_the_mean_size": 4.5, "mean_absolute_difference_in_changes_between_members_as_percent_of_their_mean_size": 92.9}, "CCSD(T) on a cluster against r²SCAN+rVV10": {"on_each_member's_sign": {"agree": 2, "disagree": 0}, "on_each_pair's_order": {"agree": 0, "disagree": 0, "too_close_to_tell": 1}, "mean_difference": 0.185, "mean_absolute_difference_as_percent_of_the_mean_size": 12.8, "mean_absolute_difference_in_changes_between_members_as_percent_of_their_mean_size": 107.1}, "RPBE against r²SCAN+rVV10": {"on_each_member's_sign": {"agree": 2, "disagree": 0}, "on_each_pair's_order": {"agree": 1, "disagree": 0}, "mean_difference": 0.29, "mean_absolute_difference_as_percent_of_the_mean_size": 20.1, "mean_absolute_difference_in_changes_between_members_as_percent_of_their_mean_size": 314.3}}}, {"quantity": "the saddle's energy from the gas, in eV", "methods_and_checks": ["Plane-wave PAW DFT on slabs in the DFT code, with no zero-point terms. A learned potential proposed the structures, r²SCAN+rVV10 converged them, and any other method is a single point on those. Where 17 saddles from the same search were set against experiments, mostly for small molecules on silicon and metals, r²SCAN+rVV10's energy from the gas was off by 0.38 eV on average (70% of their mean size), and too low in 16. Against seven measured activation energies of eliminations from silanes, halodisilanes and germanes in the gas, r²SCAN+rVV10 with zero-point terms was off by 0.18 eV on average (8%), and missed our mark on the changes between like reactions (0.28 eV off, or about 100% of their mean size). On those molecules ωB97M-V (7%) and CCSD(T) (5%) met our marks. The highest step of one atom's removal didn't predict the measured activation energies of eight whole etches of Si and SiO₂, and missed our mark. Three of those, all by halogens or their atoms, had a stage for which no path to a stable product was found, and the other five were off by 0.8 eV on average (about 80%). RPBE has no dispersion term, so can put a state that dispersion binds, as it does a large adsorbed molecule, far too high. The methods' agreement is therefore also counted without it. A value “on a cluster” is a hybrid's on the slab, corrected to the named method on a cluster that is cut from it, and so isn't independent of that hybrid's."], "members": [{"member": "amorphous SiO₂ with 4.1 OH per nm²; site 2; (*O)₂Si(OH)₂; bond to *O (a back bond)", "note": "Its own record lists a doubt.", "r²SCAN+rVV10": -0.1, "CCSD(T) on a cluster": 0.31, "HSE06-D3(BJ)": 0.21, "rev-vdW-DF2": 0.04, "RPBE": 0.88, "ωB97M-V": 0.15}, {"member": "α-quartz SiO₂(0001) with 9.7 geminal silanols per nm²; site 1; (*O)₂Si(OH)₂; bond to *O (a back bond)", "note": "Its own record lists a doubt.", "r²SCAN+rVV10": 0.35, "CCSD(T) on a cluster": 0.72, "HSE06-D3(BJ)": 0.71, "rev-vdW-DF2": 0.57, "RPBE": 1.42, "ωB97M-V": 0.57}], "agreement": {"margin": 0.03, "all methods but CCSD(T) on a cluster and RPBE": {"on_each_member's_sign": {"agree": 1, "disagree": 1}, "on_each_pair's_order": {"agree": 1, "disagree": 0}}, "all methods": {"on_each_member's_sign": {"agree": 1, "disagree": 1}, "on_each_pair's_order": {"agree": 1, "disagree": 0}}, "HSE06-D3(BJ) against r²SCAN+rVV10": {"on_each_member's_sign": {"agree": 1, "disagree": 1}, "on_each_pair's_order": {"agree": 1, "disagree": 0}, "mean_difference": 0.335, "mean_absolute_difference_as_percent_of_the_mean_size": 148.9, "mean_absolute_difference_in_changes_between_members_as_percent_of_their_mean_size": 11.1}, "rev-vdW-DF2 against r²SCAN+rVV10": {"on_each_member's_sign": {"agree": 1, "disagree": 1}, "on_each_pair's_order": {"agree": 1, "disagree": 0}, "mean_difference": 0.18, "mean_absolute_difference_as_percent_of_the_mean_size": 80.0, "mean_absolute_difference_in_changes_between_members_as_percent_of_their_mean_size": 17.8}, "ωB97M-V against r²SCAN+rVV10": {"on_each_member's_sign": {"agree": 1, "disagree": 1}, "on_each_pair's_order": {"agree": 1, "disagree": 0}, "mean_difference": 0.235, "mean_absolute_difference_as_percent_of_the_mean_size": 104.4, "mean_absolute_difference_in_changes_between_members_as_percent_of_their_mean_size": 6.7}, "CCSD(T) on a cluster against r²SCAN+rVV10": {"on_each_member's_sign": {"agree": 1, "disagree": 1}, "on_each_pair's_order": {"agree": 1, "disagree": 0}, "mean_difference": 0.39, "mean_absolute_difference_as_percent_of_the_mean_size": 173.3, "mean_absolute_difference_in_changes_between_members_as_percent_of_their_mean_size": 8.9}, "RPBE against r²SCAN+rVV10": {"on_each_member's_sign": {"agree": 1, "disagree": 1}, "on_each_pair's_order": {"agree": 1, "disagree": 0}, "mean_difference": 1.02, "mean_absolute_difference_as_percent_of_the_mean_size": 455.6, "mean_absolute_difference_in_changes_between_members_as_percent_of_their_mean_size": 20.0}}}, {"quantity": "the adsorption energy, in eV", "methods_and_checks": ["Plane-wave PAW DFT on slabs in the DFT code, with no zero-point terms. A learned potential proposed the structures, r²SCAN+rVV10 converged them, and any other method is a single point on those. Where 17 saddles from the same search were set against experiments, mostly for small molecules on silicon and metals, r²SCAN+rVV10's energy from the gas was off by 0.38 eV on average (70% of their mean size), and too low in 16. Against seven measured activation energies of eliminations from silanes, halodisilanes and germanes in the gas, r²SCAN+rVV10 with zero-point terms was off by 0.18 eV on average (8%), and missed our mark on the changes between like reactions (0.28 eV off, or about 100% of their mean size). On those molecules ωB97M-V (7%) and CCSD(T) (5%) met our marks. The highest step of one atom's removal didn't predict the measured activation energies of eight whole etches of Si and SiO₂, and missed our mark. Three of those, all by halogens or their atoms, had a stage for which no path to a stable product was found, and the other five were off by 0.8 eV on average (about 80%). RPBE has no dispersion term, so can put a state that dispersion binds, as it does a large adsorbed molecule, far too high. The methods' agreement is therefore also counted without it. A value “on a cluster” is a hybrid's on the slab, corrected to the named method on a cluster that is cut from it, and so isn't independent of that hybrid's."], "members": [{"member": "amorphous SiO₂ with 4.1 OH per nm²; site 2; (*O)₂Si(OH)₂; bond to *O (a back bond)", "note": "Its own record lists a doubt.", "r²SCAN+rVV10": -1.47, "CCSD(T) on a cluster": -1.32, "HSE06-D3(BJ)": -1.26, "rev-vdW-DF2": -1.27, "RPBE": -0.56, "ωB97M-V": -1.34}, {"member": "α-quartz SiO₂(0001) with 9.7 geminal silanols per nm²; site 1; (*O)₂Si(OH)₂; bond to *O (a back bond)", "note": "Its own record lists a doubt.", "r²SCAN+rVV10": -1.17, "CCSD(T) on a cluster": -0.9, "HSE06-D3(BJ)": -1.11, "rev-vdW-DF2": -1.1, "RPBE": -0.6, "ωB97M-V": -0.92}], "agreement": {"margin": 0.03, "all methods but CCSD(T) on a cluster and RPBE": {"on_each_member's_sign": {"agree": 2, "disagree": 0}, "on_each_pair's_order": {"agree": 1, "disagree": 0}}, "all methods": {"on_each_member's_sign": {"agree": 2, "disagree": 0}, "on_each_pair's_order": {"agree": 0, "disagree": 1}}, "HSE06-D3(BJ) against r²SCAN+rVV10": {"on_each_member's_sign": {"agree": 2, "disagree": 0}, "on_each_pair's_order": {"agree": 1, "disagree": 0}, "mean_difference": 0.135, "mean_absolute_difference_as_percent_of_the_mean_size": 10.2, "mean_absolute_difference_in_changes_between_members_as_percent_of_their_mean_size": 50.0}, "rev-vdW-DF2 against r²SCAN+rVV10": {"on_each_member's_sign": {"agree": 2, "disagree": 0}, "on_each_pair's_order": {"agree": 1, "disagree": 0}, "mean_difference": 0.135, "mean_absolute_difference_as_percent_of_the_mean_size": 10.2, "mean_absolute_difference_in_changes_between_members_as_percent_of_their_mean_size": 43.3}, "ωB97M-V against r²SCAN+rVV10": {"on_each_member's_sign": {"agree": 2, "disagree": 0}, "on_each_pair's_order": {"agree": 1, "disagree": 0}, "mean_difference": 0.19, "mean_absolute_difference_as_percent_of_the_mean_size": 14.4, "mean_absolute_difference_in_changes_between_members_as_percent_of_their_mean_size": 40.0}, "CCSD(T) on a cluster against r²SCAN+rVV10": {"on_each_member's_sign": {"agree": 2, "disagree": 0}, "on_each_pair's_order": {"agree": 1, "disagree": 0}, "mean_difference": 0.21, "mean_absolute_difference_as_percent_of_the_mean_size": 15.9, "mean_absolute_difference_in_changes_between_members_as_percent_of_their_mean_size": 40.0}, "RPBE against r²SCAN+rVV10": {"on_each_member's_sign": {"agree": 2, "disagree": 0}, "on_each_pair's_order": {"agree": 0, "disagree": 1}, "mean_difference": 0.74, "mean_absolute_difference_as_percent_of_the_mean_size": 56.1, "mean_absolute_difference_in_changes_between_members_as_percent_of_their_mean_size": 113.3}}}, {"quantity": "the reaction energy, in eV", "methods_and_checks": ["Plane-wave PAW DFT on slabs in the DFT code, with no zero-point terms. A learned potential proposed the structures, r²SCAN+rVV10 converged them, and any other method is a single point on those. Where 17 saddles from the same search were set against experiments, mostly for small molecules on silicon and metals, r²SCAN+rVV10's energy from the gas was off by 0.38 eV on average (70% of their mean size), and too low in 16. Against seven measured activation energies of eliminations from silanes, halodisilanes and germanes in the gas, r²SCAN+rVV10 with zero-point terms was off by 0.18 eV on average (8%), and missed our mark on the changes between like reactions (0.28 eV off, or about 100% of their mean size). On those molecules ωB97M-V (7%) and CCSD(T) (5%) met our marks. The highest step of one atom's removal didn't predict the measured activation energies of eight whole etches of Si and SiO₂, and missed our mark. Three of those, all by halogens or their atoms, had a stage for which no path to a stable product was found, and the other five were off by 0.8 eV on average (about 80%). RPBE has no dispersion term, so can put a state that dispersion binds, as it does a large adsorbed molecule, far too high. The methods' agreement is therefore also counted without it. A value “on a cluster” is a hybrid's on the slab, corrected to the named method on a cluster that is cut from it, and so isn't independent of that hybrid's."], "members": [{"member": "amorphous SiO₂ with 4.1 OH per nm²; site 2; (*O)₂Si(OH)₂; bond to *O (a back bond)", "note": "Its own record lists a doubt. It's to the lowest product found. The path's own is -0.45 eV in r²SCAN+rVV10.", "r²SCAN+rVV10": -0.83, "CCSD(T) on a cluster": -0.75, "HSE06-D3(BJ)": -0.73, "rev-vdW-DF2": -0.81, "RPBE": -0.79, "ωB97M-V": -0.76}, {"member": "α-quartz SiO₂(0001) with 9.7 geminal silanols per nm²; site 1; (*O)₂Si(OH)₂; bond to *O (a back bond)", "note": "Its own record lists a doubt. It's to the lowest product found, which is at another bond or site than the path. The path's own is -0.02 eV in r²SCAN+rVV10.", "r²SCAN+rVV10": -0.29, "CCSD(T) on a cluster": -0.17, "HSE06-D3(BJ)": -0.12, "rev-vdW-DF2": -0.15, "RPBE": 0.07, "ωB97M-V": -0.21}], "agreement": {"margin": 0.03, "all methods but CCSD(T) on a cluster and RPBE": {"on_each_member's_sign": {"agree": 2, "disagree": 0}, "on_each_pair's_order": {"agree": 1, "disagree": 0}}, "all methods": {"on_each_member's_sign": {"agree": 1, "disagree": 1}, "on_each_pair's_order": {"agree": 1, "disagree": 0}}, "HSE06-D3(BJ) against r²SCAN+rVV10": {"on_each_member's_sign": {"agree": 2, "disagree": 0}, "on_each_pair's_order": {"agree": 1, "disagree": 0}, "mean_difference": 0.135, "mean_absolute_difference_as_percent_of_the_mean_size": 24.1, "mean_absolute_difference_in_changes_between_members_as_percent_of_their_mean_size": 13.0}, "rev-vdW-DF2 against r²SCAN+rVV10": {"on_each_member's_sign": {"agree": 2, "disagree": 0}, "on_each_pair's_order": {"agree": 1, "disagree": 0}, "mean_difference": 0.08, "mean_absolute_difference_as_percent_of_the_mean_size": 14.3, "mean_absolute_difference_in_changes_between_members_as_percent_of_their_mean_size": 22.2}, "ωB97M-V against r²SCAN+rVV10": {"on_each_member's_sign": {"agree": 2, "disagree": 0}, "on_each_pair's_order": {"agree": 1, "disagree": 0}, "mean_difference": 0.075, "mean_absolute_difference_as_percent_of_the_mean_size": 13.4, "mean_absolute_difference_in_changes_between_members_as_percent_of_their_mean_size": 1.9}, "CCSD(T) on a cluster against r²SCAN+rVV10": {"on_each_member's_sign": {"agree": 2, "disagree": 0}, "on_each_pair's_order": {"agree": 1, "disagree": 0}, "mean_difference": 0.1, "mean_absolute_difference_as_percent_of_the_mean_size": 17.9, "mean_absolute_difference_in_changes_between_members_as_percent_of_their_mean_size": 7.4}, "RPBE against r²SCAN+rVV10": {"on_each_member's_sign": {"agree": 1, "disagree": 1}, "on_each_pair's_order": {"agree": 1, "disagree": 0}, "mean_difference": 0.2, "mean_absolute_difference_as_percent_of_the_mean_size": 35.7, "mean_absolute_difference_in_changes_between_members_as_percent_of_their_mean_size": 59.3}}}]}